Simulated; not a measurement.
{"formula": "Sr2Ca3Rh2", "space_group": "C2/m", "property": "electric field gradients and quadrupole couplings", "method": {"name": "r²SCAN", "program": "dft", "known_error": "In our tests on 74 crystals, 83 quadrupole couplings of various elements lay typically 10% from the measured ones, and within 25% four times in five, though small ones can be far off."}, "notes": ["The gradients are for atoms at rest. Vzz is the tensor's principal value of largest size. A coupling is the size of eQVzz/h, for the isotope's tabulated quadrupole moment Q (Stone, IAEA, INDC(NDS)-0833, 2021). A site's number counts its element's sites in the structure's order."], "caution": "Some of these results are doubtful; see the notes after them.", "values": {"sites": {"Sr": {"Vzz_1e21_V_per_m2": 2.85, "asymmetry": 0.64, "isotope": "87Sr", "quadrupole_coupling_size_MHz": 21.0, "highest_NQR_line_MHz": 3.39}, "Ca1": {"Vzz_1e21_V_per_m2": 4.09, "asymmetry": 0.04, "Vzz_axis": "at 90° to its shortest bond (to Rh)", "isotope": "43Ca", "quadrupole_coupling_size_MHz": 4.03, "highest_NQR_line_MHz": 0.864}, "Ca2": {"Vzz_1e21_V_per_m2": 1.78, "asymmetry": 0.42, "Vzz_axis": "at 71° to its shortest bond (to Rh)", "isotope": "43Ca", "quadrupole_coupling_size_MHz": 1.75, "highest_NQR_line_MHz": 0.369}, "Rh": {"Vzz_1e21_V_per_m2": 2.3, "asymmetry": 0.81}}}, "structure": {"cell": {"a": 12.339, "b": 4.205, "c": 8.903, "beta": 112.97}, "sites": [["Sr", "4i", 0.3351, 0, 0.1954], ["Ca", "2a", 0, 0, 0], ["Ca", "4i", 0.1324, 0, 0.425], ["Rh", "4i", 0.3385, 0, 0.7803]], "relaxed_in": "r²SCAN", "starting_structure": "a calculated one from the Alexandria database"}, "ground_state": {"method": "r²SCAN", "program": "dft", "energy_above_hull_meV_per_atom": 43, "magnetic_order": "none"}, "notes_on_the_results": {"notes": ["At Sr and Rh, a coarser mesh of k-points may change the gradient by up to a quarter, or by 0.04 × 10²¹ V/m² where it is small.", "Where the asymmetry is near 1, Vzz's sign and axis say little."]}, "run_times": {"this_property": ["r²SCAN single point with electric field gradients, 2 runs (7 atoms): 13 s (972 k-points) and 24 s (1,920 k-points) on 16 vCPUs (AMD EPYC)."]}}